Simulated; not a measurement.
{"material": "amorphous SiO₂/largely crystalline HfO₂ with an oxide layer of 75% Ti and 25% Pr", "family": "dipole layers between amorphous silica and largely crystalline hafnia", "design": {"dopant": "Ti", "codopant": "Pr", "share": 25}, "added_cations_1e14_per_cm2": {"Pr": 1.81, "Ti": 5.44}, "method": "Learned potentials made this structure. NEP89 quenched the two films, and PET-MAD relaxed them, and then, with every mass set to 25 u, melted the middle of the stack at 5000 K, held it at 3200 K for 4.5 ps, cooled it to 1400 K in 9 ps and then to 100 K, and relaxed it. r²SCAN in our DFT code at 500 eV (PAW, Γ point, dipole correction) then relaxed it for up to 12 steps, towards 0.12 eV/Å. Atoms tagged 0 stayed where the potentials put them, and those tagged 2 moved as one body. The undoped stacks' and crystalline oxides' values were calculated beforehand in our DFT code, with the same PAW files. A threshold shift is the vacuum step of a blank, which is the same stack with a layer of HfO₂, less this stack's. The learned potential is poor for open 4f shells, so it melted La in place of Pr, and only the DFT relaxation tells the two apart. There Pr is trivalent, with its 4f electrons held in the core, so their levels are left out of the gap.", "check_against_measurements": "This method missed its check: for six elements, differences between mean shifts were 0.32 V off, where 0.25 was allowed and predicting no change gives 0.44. That supports a large change's direction, and not its size. The other quantities are unchecked. No measured shift was compared for Pr. Measured with Ti alone, in other stacks: about +0.25 V for 1 nm of its oxide (Maeng et al., Applied Physics Letters 96, 082905, 2010).", "limits": "There is no silicon channel, gate metal or fixed charge, and the layer was put at the interface by hand. The potentials have no explicit long-range electrostatics. PET-MAD's energies favour large dipoles more than r²SCAN's do, so it probably exaggerates differences between layers. The slab's free faces can set its gap. The melt's height is fixed by an assumed volume for each oxide, which the added thickness mostly repeats.", "note": "This is one small glass. Its step scatters from glass to glass by 0.6 to 1.2 V, depending on the layer, so only the mean of many is a prediction. A state's shares are as our DFT code divides it among the atoms, and another division would give other shares.", "caution": "Some of these results are doubtful; see the notes after them.", "zero_of_the_shifts": "The blank only adds HfO₂ to HfO₂, which should shift nothing, yet its vacuum step lies 0.26 ± 0.05 V from that of the stack with no layer, for an unknown cause. So the zero of these shifts is unsure by about that much, and those from the blank were mostly more negative than the measured ones. This layer's mean shift is negative from the blank and positive from the stack with no layer, so the calculation doesn't show which way it moves a threshold.", "threshold_shift_of_all_cells_V": {"mean": -0.144, "standard_error": 0.068, "cells": 127, "mean_from_the_stack_with_no_layer": 0.122}, "r2SCAN": {"vacuum_step_hafnia_less_silica_eV": -0.427, "slab_gap_eV": 2.994, "highest_filled_state_shares": {"O": 0.94, "Si": 0.01, "Hf": 0.04, "Ti": 0.0, "Pr": 0.01}, "lowest_empty_state_shares": {"O": 0.2, "Si": 0.0, "Hf": 0.01, "Ti": 0.78, "Pr": 0.01}, "threshold_shift_V": -0.961, "largest_force_left_eV_per_angstrom": 0.133, "dopants": {"Pr": {"effective_coordination_number": 4.89, "oxygen_bond_angstrom": 2.367, "share_of_its_oxygens_on_Si": 0.3, "share_of_its_oxygens_on_Hf": 0.3}, "Ti": {"effective_coordination_number": 4.9, "oxygen_bond_angstrom": 1.925, "share_of_its_oxygens_on_Si": 0.1, "share_of_its_oxygens_on_Hf": 0.57}}, "Si_O_Si_bridges": 45, "oxygens_on_one_Si": 5, "O_O_bonds": 0}, "structure_from_the_learned_potentials": {"cell_angstrom": [10.5, 10.5, 29.0], "elements": "O O O Si O O Si Si O O O O O O Si O O Si Si O O O Si O O Si Si Si Si O O O Si Si O O O O O O O O O Si O Si O O O O O O Si Si Si O Si O Si O Si O O Si O Si Si O O O O O O O Hf O O O Hf O O O Hf O O O O Hf Hf Hf O Hf Hf Hf O Hf Hf O Hf O Hf Hf O O O Hf Hf O O O O O Hf O O O Hf O O O Hf Hf O Hf O Hf Hf O O O O O O O O O Hf O O O O O O O Ti O Pr O Ti Ti O Pr O O O O Ti O O O Ti O O Ti O O O", "tags": "00101011101100111000011000001111010101111000110011001100011111110000110021212221121112122211212111211121221221111212221222212111111222112222121211111111111111111111111", "positions_angstrom": [[1.993, 1.491, 8.851], [4.124, 2.274, 7.454], [4.545, 7.725, 13.009], [9.264, 4.665, 5.93], [7.968, 0.935, 10.124], [5.684, 2.677, 5.422], [4.951, 0.288, 9.292], [3.744, 3.319, 11.234], [8.564, 2.387, 12.137], [8.797, 4.752, 7.484], [6.369, 5.941, 13.499], [1.006, 5.648, 9.601], [2.145, 7.383, 7.914], [10.11, 0.345, 8.606], [6.295, 4.93, 10.752], [8.609, 8.972, 10.049], [3.511, 3.524, 9.661], [0.971, 0.713, 7.843], [4.201, 2.12, 5.848], [4.209, 0.537, 5.486], [8.827, 8.846, 5.939], [3.747, 1.846, 11.918], [8.674, 10.337, 9.19], [0.707, 1.694, 6.561], [6.186, 9.282, 5.919], [2.077, 8.446, 6.681], [9.853, 7.606, 6.249], [4.667, 9.713, 6.307], [4.7, 0.499, 12.076], [5.29, 8.692, 15.469], [7.735, 4.741, 11.496], [6.613, 4.592, 9.184], [0.854, 7.152, 8.879], [8.919, 3.683, 11.226], [7.365, 2.613, 7.553], [5.206, 3.961, 11.551], [4.688, 10.034, 7.895], [5.463, 1.695, 9.543], [1.273, 6.393, 12.128], [0.879, 8.136, 10.192], [4.229, 10.207, 13.401], [10.065, 7.369, 7.875], [2.804, 2.816, 5.275], [7.881, 3.848, 8.471], [4.536, 10.056, 10.681], [7.792, 1.022, 11.736], [1.689, 9.894, 7.286], [1.978, 3.761, 7.552], [10.39, 4.252, 11.637], [5.719, 6.411, 10.96], [3.549, 8.567, 6.006], [7.71, 10.076, 7.942], [4.241, 8.745, 14.24], [1.198, 5.111, 11.128], [2.926, 2.761, 8.421], [8.186, 3.61, 5.256], [1.425, 3.113, 6.167], [6.956, 8.28, 12.167], [8.39, 8.756, 11.662], [8.576, 10.238, 12.321], [5.918, 7.06, 12.48], [1.283, 3.42, 19.003], [6.248, 1.007, 12.24], [0.608, 7.872, 11.815], [9.304, 6.249, 5.513], [7.235, 2.443, 5.931], [7.643, 9.903, 6.332], [7.726, 0.898, 5.64], [8.923, 3.386, 9.635], [2.446, 4.22, 11.718], [0.268, 4.088, 5.596], [0.856, 7.983, 5.698], [8.346, 4.905, 23.691], [8.026, 8.148, 16.171], [1.802, 3.152, 23.315], [9.557, 3.009, 14.773], [8.344, 1.406, 23.687], [0.33, 10.153, 21.93], [9.716, 8.402, 22.216], [4.31, 1.4, 20.193], [9.512, 7.672, 12.006], [0.328, 3.154, 21.928], [6.118, 8.383, 17.282], [9.545, 8.307, 20.104], [9.4, 4.928, 20.067], [3.053, 10.16, 21.732], [6.875, 6.485, 17.821], [1.802, 10.153, 23.317], [1.802, 6.652, 23.311], [7.053, 6.652, 23.319], [1.289, 2.171, 13.858], [3.146, 2.926, 19.567], [4.468, 8.405, 22.213], [3.532, 10.164, 19.477], [3.096, 8.405, 23.683], [8.131, 10.222, 19.518], [7.961, 6.651, 19.571], [4.862, 10.147, 17.995], [7.049, 3.152, 23.316], [4.359, 8.441, 20.203], [7.947, 3.178, 19.601], [0.12, 4.929, 18.402], [0.654, 1.404, 23.743], [9.841, 10.052, 18.268], [3.097, 4.902, 23.682], [9.716, 1.403, 22.216], [0.258, 1.636, 18.259], [5.905, 8.407, 23.744], [5.578, 3.152, 21.925], [7.061, 8.52, 19.333], [9.543, 1.488, 20.007], [1.272, 2.303, 16.452], [5.788, 1.496, 17.322], [3.055, 6.654, 21.727], [2.075, 1.045, 18.959], [5.581, 6.655, 21.929], [4.464, 1.402, 22.216], [0.655, 4.906, 23.741], [9.445, 1.259, 16.621], [8.304, 10.153, 21.732], [7.052, 10.153, 23.316], [9.714, 4.903, 22.216], [8.347, 8.403, 23.689], [5.454, 4.984, 18.086], [0.656, 8.4, 23.742], [3.24, 6.903, 19.539], [0.305, 8.19, 18.495], [0.171, 8.499, 16.448], [2.126, 8.744, 19.022], [9.354, 3.268, 18.042], [6.836, 4.903, 19.832], [8.303, 6.653, 21.733], [0.331, 6.652, 21.922], [5.904, 4.903, 23.74], [4.443, 2.982, 18.105], [6.958, 2.12, 15.651], [4.467, 4.903, 22.211], [5.902, 1.402, 23.742], [3.05, 3.149, 21.728], [3.095, 1.405, 23.691], [3.956, 4.924, 19.849], [8.3, 3.157, 21.732], [1.394, 6.378, 18.913], [5.583, 10.154, 21.923], [9.028, 9.733, 16.376], [0.098, 5.172, 16.443], [0.87, 4.582, 14.34], [1.103, 8.964, 12.856], [9.026, 6.379, 15.951], [1.132, 9.087, 14.772], [9.756, 10.164, 14.729], [5.657, 4.032, 14.458], [9.858, 6.54, 14.472], [4.462, 6.949, 18.027], [7.972, 4.836, 15.76], [4.38, 1.528, 15.864], [8.356, 3.093, 16.248], [3.136, 3.712, 14.697], [6.892, 3.322, 17.796], [1.724, 0.166, 15.238], [0.064, 1.43, 14.976], [2.778, 8.313, 14.832], [6.982, 1.357, 19.424], [2.746, 2.06, 15.269], [5.073, 4.992, 16.224], [9.404, 6.671, 18.082], [7.335, 10.25, 17.342]]}, "structure_after_r2SCAN": {"cell_angstrom": [10.5, 10.5, 29.0], "elements": "O O O Si O O Si Si O O O O O O Si O O Si Si O O O Si O O Si Si Si Si O O O Si Si O O O O O O O O O Si O Si O O O O O O Si Si Si O Si O Si O Si O O Si O Si Si O O O O O O O Hf O O O Hf O O O Hf O O O O Hf Hf Hf O Hf Hf Hf O Hf Hf O Hf O Hf Hf O O O Hf Hf O O O O O Hf O O O Hf O O O Hf Hf O Hf O Hf Hf O O O O O O O O O Hf O O O O O O O Ti O Pr O Ti Ti O Pr O O O O Ti O O O Ti O O Ti O O O", "tags": "00101011101100111000011000001111010101111000110011001100011111110000110021212221121112122211212111211121221221111212221222212111111222112222121211111111111111111111111", "positions_angstrom": [[1.993, 1.491, 8.851], [4.124, 2.274, 7.454], [4.676, 7.862, 13.04], [9.264, 4.665, 5.93], [8.014, 0.983, 10.113], [5.684, 2.677, 5.422], [4.996, 0.305, 9.272], [3.812, 3.424, 11.221], [8.655, 2.477, 12.13], [8.797, 4.752, 7.484], [6.576, 6.096, 13.374], [1.023, 5.664, 9.575], [2.145, 7.383, 7.914], [10.11, 0.345, 8.606], [6.364, 5.05, 10.731], [8.668, 9.009, 10.047], [3.542, 3.526, 9.644], [0.971, 0.713, 7.843], [4.201, 2.12, 5.848], [4.209, 0.537, 5.486], [8.827, 8.846, 5.939], [3.849, 1.95, 11.887], [8.68, 10.363, 9.181], [0.707, 1.694, 6.561], [6.186, 9.282, 5.919], [2.077, 8.446, 6.681], [9.853, 7.606, 6.249], [4.667, 9.713, 6.307], [4.813, 0.622, 12.034], [5.57, 9.0, 15.403], [7.815, 4.839, 11.441], [6.638, 4.642, 9.17], [0.854, 7.152, 8.879], [8.987, 3.763, 11.202], [7.365, 2.613, 7.553], [5.267, 4.089, 11.522], [4.688, 10.034, 7.895], [5.538, 1.706, 9.483], [1.334, 6.475, 12.103], [0.893, 8.162, 10.159], [4.384, 10.381, 13.391], [10.065, 7.369, 7.875], [2.804, 2.816, 5.275], [7.881, 3.848, 8.471], [4.61, 10.122, 10.692], [7.893, 1.109, 11.723], [1.689, 9.894, 7.286], [1.978, 3.761, 7.552], [10.453, 4.329, 11.602], [5.794, 6.543, 10.91], [3.549, 8.567, 6.006], [7.71, 10.076, 7.942], [4.455, 8.949, 14.242], [1.243, 5.181, 11.104], [2.926, 2.761, 8.421], [8.186, 3.61, 5.256], [1.425, 3.113, 6.167], [7.016, 8.452, 12.106], [8.485, 8.862, 11.665], [8.697, 10.341, 12.307], [6.022, 7.21, 12.425], [1.778, 3.98, 18.819], [6.352, 1.134, 12.208], [0.7, 7.981, 11.798], [9.304, 6.249, 5.513], [7.235, 2.443, 5.931], [7.643, 9.903, 6.332], [7.726, 0.898, 5.64], [8.946, 3.407, 9.622], [2.534, 4.36, 11.675], [0.268, 4.088, 5.596], [0.856, 7.983, 5.698], [8.824, 5.5, 23.585], [8.438, 8.679, 16.1], [2.28, 3.747, 23.209], [9.996, 3.532, 14.666], [8.822, 2.001, 23.581], [0.809, 10.748, 21.824], [10.195, 8.998, 22.11], [4.778, 1.973, 20.09], [9.608, 7.799, 12.063], [0.807, 3.75, 21.822], [6.52, 8.897, 17.193], [10.004, 8.895, 20.019], [9.883, 5.5, 19.951], [3.532, 10.755, 21.626], [7.315, 7.036, 17.752], [2.281, 10.748, 23.211], [2.281, 7.247, 23.205], [7.532, 7.248, 23.213], [1.607, 2.567, 13.682], [3.623, 3.499, 19.458], [4.947, 9.0, 22.108], [3.991, 10.747, 19.377], [3.575, 9.0, 23.577], [8.586, 10.799, 19.455], [8.413, 7.204, 19.475], [5.317, 10.707, 17.885], [7.528, 3.748, 23.21], [4.838, 9.027, 20.094], [8.446, 3.777, 19.486], [0.632, 5.513, 18.288], [1.132, 1.999, 23.637], [10.266, 10.644, 18.212], [3.575, 5.498, 23.576], [10.195, 1.998, 22.11], [0.717, 2.2, 18.143], [6.384, 9.002, 23.638], [6.057, 3.747, 21.82], [7.539, 9.097, 19.218], [10.016, 2.107, 19.896], [1.744, 2.713, 16.271], [6.26, 2.046, 17.232], [3.534, 7.25, 21.622], [2.531, 1.615, 18.846], [6.06, 7.25, 21.823], [4.942, 1.998, 22.11], [1.134, 5.501, 23.635], [9.874, 1.804, 16.512], [8.783, 10.749, 21.626], [7.53, 10.748, 23.21], [10.193, 5.499, 22.11], [8.825, 8.998, 23.583], [5.903, 5.533, 17.954], [1.134, 8.996, 23.636], [3.71, 7.491, 19.438], [0.765, 8.777, 18.452], [0.516, 9.063, 16.441], [2.594, 9.321, 18.934], [9.853, 3.866, 17.884], [7.31, 5.466, 19.761], [8.782, 7.248, 21.627], [0.809, 7.248, 21.816], [6.383, 5.498, 23.634], [4.933, 3.499, 18.008], [7.377, 2.749, 15.556], [4.946, 5.498, 22.106], [6.381, 1.998, 23.636], [3.528, 3.744, 21.623], [3.574, 2.0, 23.586], [4.418, 5.496, 19.711], [8.779, 3.752, 21.626], [1.84, 6.972, 18.89], [6.061, 10.749, 21.817], [9.401, 10.308, 16.326], [0.763, 5.814, 16.344], [1.369, 4.953, 14.29], [1.329, 9.14, 12.688], [9.674, 7.105, 15.909], [1.335, 9.308, 14.604], [10.011, 10.64, 14.619], [5.836, 4.234, 14.386], [10.656, 7.488, 14.496], [4.916, 7.52, 17.913], [8.694, 5.537, 15.712], [4.793, 1.999, 15.74], [8.826, 3.739, 16.138], [3.515, 3.958, 14.428], [7.394, 3.927, 17.688], [1.981, 0.506, 14.987], [0.414, 1.838, 14.815], [2.982, 8.58, 14.844], [7.461, 1.942, 19.282], [3.109, 2.279, 15.084], [5.455, 5.445, 16.126], [9.873, 7.233, 17.984], [7.738, 10.822, 17.194]]}, "notes_on_the_results": {"known_limit": "Where our DFT code holds a lanthanide's 4f shell in the core, it uses pslibrary's PAW files with an added f projector. That projector was set by agreement with VASP, so a repeat in VASP isn't wholly independent. "}, "run_times": ["melt and quench of 2 cells with the learned potential PET-MAD, 64 runs (167 atoms): 2,218 to 6,392 s each on 4 vCPUs (AMD EPYC, Intel Xeon).", "r²SCAN relaxation in our DFT code, 128 runs (167 atoms): 130 to 1,013 s each on 16 vCPUs (AMD EPYC, Intel Xeon).", "HSE06 single point in our DFT code, 4 runs (167 atoms): 500 to 757 s each on 16 vCPUs (AMD EPYC)."]}